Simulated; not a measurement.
{"formula": "YSc2Ir", "space_group": "Cmcm", "property": "electric field gradients and quadrupole couplings", "method": {"name": "r²SCAN", "program": "dft", "known_error": "These runs use the DFT code's usual PAW data, as the ground state did."}, "notes": ["The gradients are for atoms at rest. Vzz is the tensor's principal value of largest size. A coupling is the size of eQVzz/h, for the isotope's tabulated quadrupole moment Q (Stone, IAEA, INDC(NDS)-0833, 2021).", "Spin–orbit coupling is left out, which can move the gradients at and beside Ir. In our tests it moved some heavy elements' by next to nothing, and Bi's in Bi₂Se₃ by over half.", "The gradients are those of the magnetic state, whose order, uneven filling of the orbitals or slight distortion can give a site a gradient or an asymmetry that the structure's symmetry forbids. Where it makes a site's atoms differ, the largest is given. An NQR line leaves out the hyperfine field of that order, which would split it."], "caution": "Some of these results are doubtful; see the notes after them.", "structure": {"cell": {"a": 3.823, "b": 11.601, "c": 8.373}, "sites": [["Y", "4c", 0, 0.0625, 0.25], ["Sc", "8f", 0, 0.3518, 0.0632], ["Ir", "4c", 0, 0.7563, 0.25]], "relaxed_in": "r²SCAN", "starting_structure": "a calculated one from the Alexandria database"}, "values": {"sites": {"Y": {"Vzz_1e21_V_per_m2": 6.24, "asymmetry": 0.16}, "Sc": {"Vzz_1e21_V_per_m2": 0.59, "asymmetry": 0.59, "isotope": "45Sc", "quadrupole_coupling_size_MHz": 3.15, "highest_NQR_line_MHz": 0.65}, "Ir": {"Vzz_1e21_V_per_m2": -21.3, "asymmetry": 0.98, "isotope": "191Ir", "quadrupole_coupling_size_MHz": 420, "highest_NQR_line_MHz": 242}}}, "ground_state": {"method": "r²SCAN", "program": "dft", "energy_above_hull_meV_per_atom": 61, "magnetic_order": "ferromagnetic", "kind_of_order_is_decided_in_this_method": false}, "notes_on_the_results": {"notes": ["By Löwdin's projections in the DFT code, Ir's d orbitals hold 8.19 electrons, and dxy + dx²−y² − (dxz + dyz)/2 − dz² is +0.02, with z along the axis of Vzz. These counts move charge from anions to cations, so they compare only between sites with like neighbours, and to about 0.03 electron. A positive imbalance makes Vzz more positive, but uneven p orbitals, which aren't counted, often outweigh it.", "The gradient at Ir is less sure than the known error says.", "At Y and Sc, a coarser mesh of k-points may change the gradient by up to a quarter, or by 0.04 × 10²¹ V/m² where it is small.", "Where the asymmetry is near 1, Vzz's sign and axis say little.", "The remaining notes are on the crystal's structure and ground state.", "The magnetic order is undecided, since a rougher run with opposed spins, which are slight within the atomic spheres, ended near or below parallel spins and wasn't followed up. DFT often gives a metal weak moments that the real one lacks, so this one's may not be real."]}, "run_times": {"this_property": ["r²SCAN single point with electric field gradients (8 atoms, 2,100 k-points, spin-polarised): 1.9 min on 16 vCPUs (Intel Xeon).", "r²SCAN single point with electric field gradients on a coarser k-mesh as a check (8 atoms, 960 k-points, spin-polarised): 4.5 min on 4 vCPUs (Intel Xeon).", "r²SCAN single point (8 atoms, 432 k-points, spin-polarised): 42 s on 16 vCPUs (Intel Xeon).", "Together these used 59 vCPU-minutes."]}}